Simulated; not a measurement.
{"formula": "BaMgH4", "space_group": "Cmcm", "property": "relaxed structure and formation energy", "method": {"name": "r²SCAN", "program": "dft", "known_error": "On compounds other than oxides and halides in our tests, it missed measured formation enthalpies by 0.06 eV per atom and volumes by 1.6% on average. Its competing phases and elements may have used any of our builds. Put on one zero, their energies agreed within 0.13 meV per atom in nine of ten, but about one magnetic run in fifty ended in another state."}, "notes": ["A learned potential took the relaxation's first steps, and DFT finished it. No distortion of lower symmetry was looked for, except any that an order of spins or orbitals brings, so the crystal may be unstable against one.", "The hull is built from a list of measured and predicted phases of these elements, in the same method. Most of those were relaxed by a learned potential and then loosely by DFT, which in a few left the potential's cell as it was.", "The formation energy leaves out zero-point energy, which matters with so much hydrogen.", "A label such as H1 counts that element's sites, in the structure's order.", "The formation energy is relative to bcc Ba, hcp Mg and H₂ molecules.", "The gap in r²SCAN is typically 20 to 30% too narrow, by our tests."], "structure": {"cell": {"a": 4.17, "b": 13.681, "c": 5.68}, "sites": [["Ba", "4c", 0, 0.3629, 0.25], ["Mg", "4c", 0, 0.0961, 0.25], ["H", "4a", 0, 0, 0], ["H", "4c", 0, 0.5836, 0.25], ["H", "8f", 0, 0.1891, 0.0083]], "relaxed_in": "r²SCAN", "before_relaxation": {"source": "a calculated one from the Materials Project", "space_group": "Cmcm", "cell": {"a": 4.191, "b": 13.745, "c": 5.688}, "sites": [["Ba", "4c", 0, 0.3628, 0.25], ["Mg", "4c", 0, 0.0959, 0.25], ["H", "4a", 0, 0, 0], ["H", "4c", 0, 0.584, 0.25], ["H", "8f", 0, 0.1887, 0.0092]]}}, "values": {"formation_energy_eV_per_atom": -0.504, "energy_above_hull_meV_per_atom": 5, "cohesive_energy_eV_per_atom": 2.69, "band_gap_eV": 2.82, "gap_is_direct": false, "least_direct_gap_eV": 3.13, "density_g_per_cm3": 3.4, "volume_Å3_per_atom": 13.5, "magnetic_order": "none", "dimensions_of_bonding": 3, "is_polar": false, "nearest_neighbours_Å": {"Mg–H": 1.87, "Ba–H": 2.65}, "neighbours": {"Ba": "13 H at 2.65 to 3.14 Å", "Mg": "6 H (2 at 1.87, 2 at 1.94 and 2 at 2.09 Å) [MgH₆ octahedron, uneven bonds, angles 86 to 94°]", "H1": "2 Mg at 1.94 Å (180° apart) and 4 Ba at 3.14 Å", "H2": "2 Mg at 2.09 Å (171° apart) and 3 Ba (2 at 2.93 and 1 at 3.02 Å)", "H3": "1 Mg at 1.87 Å and 3 Ba (2 at 2.65 and 1 at 2.74 Å)"}, "shortest_distances_of_other_pairs_Å": {"Ba–Mg": 3.57, "Mg–Mg": 3.87}, "lowest_mixture_of_other_formulas": [{"formula": "Ba6Mg7H26", "space_group": "Immm", "share_of_atoms": 0.812, "formation_energy_eV_per_atom": -0.494, "structure_is_from": "the Materials Project"}, {"formula": "Ba2MgH6", "space_group": "P-3m1", "share_of_atoms": 0.188, "formation_energy_eV_per_atom": -0.571, "structure_is_from": "the Materials Project"}], "energy_above_that_mixture_meV_per_atom": 5}, "notes_on_the_results": {"notes": ["Through its 13 H, Ba shares faces with 4 Ba and 6 Mg, edges with 4 Ba and 1 Mg, and corners with 6 Ba. Through its 6 H, Mg shares faces with 6 Ba, an edge with 1 Ba, and corners with 4 Mg (Mg–H–Mg 171 to 180°).", "Another structure of this formula, one built by analogy with a form of SrMgH₄, in space group Cmc2_1, is level with the crystal, and its volume is about 2% larger.", "The relaxed crystal is itself among the listed phases, one from the Materials Project, and the Materials Project or the COD lists a sample in its space group.", "No moments survive from a start with parallel spins.", "The band gap is indirect, from the zone-boundary point k = (0, 1, 0) to a point near k = (0.27, 1, 0). The least direct gap lies at a point near k = (0, 0.79, 0). Here k is in the reciprocal axes of the conventional cell."]}, "run_times": {"relaxation_and_ground_state": ["r²SCAN single point, 2 runs (12 atoms): 9 s (240 k-points) and 11 s (72 k-points, spin-polarised) on 4 vCPUs (AMD EPYC).", "r²SCAN relaxation (12 atoms, 72 k-points, 6 steps): 11 s on 4 vCPUs (AMD EPYC).", "r²SCAN single point with band energies, 4 runs (12 atoms, 72 k-points): from 6 s (bands at 12 k-points) to 10 s (bands at 83 k-points) on 4 vCPUs (AMD EPYC), summing to 32 s.", "Together these used 4.2 vCPU-minutes."]}}